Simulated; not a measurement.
{"series": "Permittivity and gap: rutile TiO₂ with 2 Sc for Ti in 16 formula units, made neutral, in the lowest arrangement found, stress-free", "what_changes": "what makes it neutral", "about": "These values are gathered from the members' own records, and the series may have further members that aren't given here. A pair of members is compared in the methods that have both. The methods disagree on it if two put it in opposite orders, each by more than any stated margin, and it's otherwise too close to tell if one is within that margin. Signs are counted likewise. A percentage is null where the mean size is within the margin. Agreement between methods doesn't show that they're right.", "quantities": [{"quantity": "1000 over the mean static permittivity", "methods_and_checks": ["DFT in VASP at 0 K, in small ordered cells, from structures that the learned potential PET-MAD proposed. Each functional has its own relaxations. A ferroelectric cell's permittivity is that of one frozen domain. So a dopant or strain that makes it more polar can lower it here, and yet raise it at room temperature, by bringing the Curie point nearer. No such permittivity has a check against measurements. Of the checks against measurements that bear on such cells, r²SCAN+rVV10 passed 1 and missed 3, as the members' records say. It missed the check of changes with doping and alloying. A doped cell is one arrangement in one shape of cell, either of which can decide the sign of a change. Undoped rutile TiO₂ is much too soft here. Its permittivity in r²SCAN+rVV10 is about 270 along a and 440 along c, against a measured 90 and 167 at room temperature, and 115 and 251 at 4 K (Samara and Peercy). So it probably turns polar too readily with strain or dopants. In PBEsol even the stress-free crystal distorts, by its vibration at (½, ½, ¼), which the real one doesn't."], "agreement": {"margin": 0.3, "all methods": {"on_each_pair's_order": {"agree": 2, "disagree": 1}}}}, {"quantity": "the permittivity between fields of ±1 MV/cm along the most polarisable axis", "methods_and_checks": ["DFT in VASP at 0 K, in small ordered cells, from structures that the learned potential PET-MAD proposed. Each functional has its own relaxations. Of the checks against measurements that bear on such cells, r²SCAN+rVV10 passed none and missed 1, as the members' records say. A doped cell is one arrangement in one shape of cell, either of which can decide the sign of a change."], "agreement": {"margin": 7.1, "all methods": {"on_each_pair's_order": {"agree": 3, "disagree": 0}}}}, {"quantity": "the gap, in eV", "methods_and_checks": ["DFT in VASP at 0 K, in small ordered cells, from structures that the learned potential PET-MAD proposed. Each functional has its own relaxations, but for the hybrids and any G₀W₀, which are on the r²SCAN+rVV10 structures. Of the checks against measurements that bear on such cells, HSE06 passed 1 and missed none, as the members' records say. A doped cell is one arrangement in one shape of cell, either of which can decide the sign of a change."], "agreement": {"margin": 0.02, "all methods": {"on_each_pair's_order": {"agree": 3, "disagree": 0}}}}]}